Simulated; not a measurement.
{"material": "Ag(111) on HfO₂(110) (polar orthorhombic hafnia structure)", "family": "metal films on oxides and halides", "design": {"metal": "Ag(111)", "substrate": "o-HfO2(110)"}, "interface": "Ag(111) on HfO₂(110) (polar orthorhombic hafnia structure)", "metal_structure": "fcc", "model": "A clean film on a clean face, at 0 K. It is strained to a common cell with at least six of its atoms to a layer, and never to a smaller one or a multiple of that, even where the two lattices match, so it usually meets the face at many different sites. The work of adhesion is the work to part them, or twice the metal's surface energy if that is less. The contact angle follows from it by the Young–Dupré equation.", "method": "r²SCAN+rVV10 with PAW at 450 eV, in the DFT code. The learned potential PET-MAD searched for the face's reconstruction and the film's placing, and DFT relaxed the lowest that it found, with the ceramic's lower half held and the film's outer layers rigid. There is no dipole correction. Each material's crystal and surface energy, and an insulator's band edges, were calculated once beforehand, and aren't among this design's timed runs.", "check_against_measurements": {"summary": "The work of adhesion was compared with published wetting, mostly read at second hand (Harding 1970, Ogino 1973, Li 1992, Gladkikh 2015, and others). Nearly all is of liquid drops, whose works were divided by 0.78, the median ratio of the liquids' measured tensions to the calculated surface energies. On 46 pairs, changes were 0.73 J/m² off, against 0.84 for predicting none, but changes of substrate alone were no better than predicting none, and Fe, Co and Ni on silica came out about 1 J/m² too low. So the least change is supported only for a change of metal. A single contact angle, fitted to all pairs, does better, at 0.60. Pairs that reacted in the laboratory were left out, though some are allowed here, such as Ti on MgO. The angle was not scored, and the height and the barrier are unchecked. Three pairs that were found later, on Y₂O₃ and BaTiO₃, were missed by 0.4 to 0.6 J/m², and leave those figures nearly as they are. Only 16 of the listed crystals were compared, so the rest are unchecked, as are films of Sb, Bi and compounds.", "properties": {"work of adhesion": {"bar": "missed, with an error in a change of 0.73 J/m² where at most 0.45 was allowed, and 73% of signs right where 80% were needed", "least_change_taken_as_resolved": "0.8 J/m²"}}, "failed": {"a work of adhesion's change between two substrates": "an error in a change of 0.68 J/m², against a bar of 0.45 and 0.60 for predicting no change"}}, "work_of_adhesion_J_per_m2": 1.04, "work_to_part_J_per_m2": 1.04, "work_to_part_before_sides_relax_J_per_m2": 1.14, "work_to_part_by_PET_MAD_J_per_m2": 0.63, "given_back_as_sides_relax_J_per_m2": {"film": 0.02, "ceramic": 0.08}, "contact_angle_degrees": 99, "metal_surface_energy_J_per_m2": 1.24, "ceramic_surface_energy_mean_of_both_faces_J_per_m2": 2.02, "first_layer_above_highest_ceramic_atom_angstrom": 2.32, "first_layer_to_nearest_ceramic_atom": {"Ag–O": {"least_angstrom": 2.35, "mean_angstrom": 2.76, "film_atoms": 10, "film_atoms_near_the_least": 6, "near_means_within_angstrom": 0.35}, "Ag–Hf": {"least_angstrom": 3.02, "mean_angstrom": 3.19, "film_atoms": 10, "film_atoms_near_the_least": 8, "near_means_within_angstrom": 0.35}}, "in_the_top_angstrom_of_a_cell_of_the_bare_face": "4 O and 2 Hf", "area_angstrom2": 73.1, "film_principal_strains": [0.0107, 0.0061], "angle_as_laid_between_film_shortest_in_plane_bond_and_face_shortest_repeat_degrees": 29.9, "k_mesh": [5, 2, 1], "electron_barrier_with_HSE06_edges_eV": 2.95, "ceramic_HSE06_gap_on_its_mesh_eV": 6.14, "barrier_range_over_the_middle_atoms_eV": 0.26, "barrier_definition": "The bulk's HSE06 conduction edge, lined up on the electrostatic potential at the slab's middle atoms, less the slab's r²SCAN+rVV10 Fermi level. The range is the span of those atoms' line-ups. That span is between single sites of a thin, relaxed slab, and isn't the mean's error. In 173 test designs the innermost atoms alone moved the mean by at most about 0.25 eV.", "bulk_HSE06_and_r2SCAN_edges_seconds_on_16_CPUs": 103, "crystals": ["HfO₂ is indexed in Pca21, with a = 5.230 Å, b = 5.018 Å, c = 5.045 Å, as DFT relaxed it. It started from the Materials Project's entry mp-685097, which PET-MAD relaxed first."], "structure_relaxed_by_PET_MAD": {"cell_angstrom": [[0.0, 5.045, 0.0], [-14.496, 0.0, 0.0], [0.0, 0.0, 29.857]], "elements": ["O", "O", "O", "O", "O", "O", "Hf", "Hf", "Hf", "Hf", "O", "O", "O", "O", "Hf", "Hf", "Hf", "Hf", "O", "O", "O", "O", "O", "O", "O", "O", "O", "O", "O", "O", "Hf", "Hf", "Hf", "Hf", "O", "O", "O", "O", "Hf", "Hf", "Hf", "Hf", "O", "O", "O", "O", "O", "O", "O", "O", "O", "O", "O", "O", "Hf", "Hf", "Hf", "Hf", "O", "O", "O", "O", "Hf", "Hf", "Hf", "Hf", "O", "O", "O", "O", "O", "O", "Ag", "Ag", "Ag", "Ag", "Ag", "Ag", "Ag", "Ag", "Ag", "Ag", "Ag", "Ag", "Ag", "Ag", "Ag", "Ag", "Ag", "Ag", "Ag", "Ag", "Ag", "Ag", "Ag", "Ag", "Ag", "Ag", "Ag", "Ag", "Ag", "Ag", "Ag", "Ag", "Ag", "Ag", "Ag", "Ag", "Ag", "Ag", "Ag", "Ag"], "positions_angstrom": [[-2.454, 1.201, 5.5], [-9.702, 1.201, 5.5], [-6.848, 3.395, 5.515], [-14.096, 3.395, 5.515], [-2.361, 3.814, 5.672], [-9.609, 3.814, 5.672], [-4.039, 0.007, 5.947], [-11.287, 0.007, 5.947], [-0.706, 4.972, 5.973], [-7.954, 4.972, 5.973], [-5.944, 0.827, 6.04], [-13.192, 0.827, 6.04], [-4.441, 3.233, 6.796], [-11.689, 3.233, 6.796], [-2.484, 2.509, 7.228], [-9.733, 2.509, 7.228], [-6.286, 2.542, 7.247], [-13.534, 2.542, 7.247], [-0.796, 1.267, 7.596], [-8.044, 1.267, 7.596], [-3.631, 0.718, 7.706], [-10.879, 0.718, 7.706], [-0.757, 3.81, 7.702], [-8.005, 3.81, 7.702], [-5.897, 1.255, 9.059], [-13.146, 1.255, 9.059], [-3.083, 3.217, 9.101], [-10.331, 3.217, 9.101], [-5.81, 3.787, 9.154], [-13.059, 3.787, 9.154], [-0.362, 0.016, 9.394], [-7.61, 0.016, 9.394], [-4.152, 5.023, 9.566], [-11.4, 5.023, 9.566], [-2.184, 0.693, 9.977], [-9.432, 0.693, 9.977], [-0.677, 3.231, 10.438], [-7.924, 3.231, 10.444], [-5.97, 2.506, 10.834], [-13.222, 2.506, 10.83], [-2.506, 2.528, 10.985], [-9.752, 2.526, 10.988], [-4.313, 1.256, 11.247], [-11.563, 1.258, 11.238], [-7.043, 0.709, 11.3], [-14.293, 0.713, 11.295], [-4.22, 3.776, 11.333], [-11.464, 3.776, 11.331], [-2.135, 1.275, 12.694], [-9.397, 1.275, 12.704], [-6.482, 3.233, 12.722], [-13.741, 3.25, 12.717], [-2.075, 3.782, 12.784], [-9.312, 3.783, 12.799], [-3.832, -0.002, 13.1], [-11.091, 0.003, 13.085], [-0.38, 5.022, 13.135], [-7.622, 5.012, 13.136], [-5.657, 0.685, 13.648], [-12.911, 0.704, 13.622], [-4.161, 3.299, 14.312], [-11.417, 3.315, 14.271], [-2.181, 2.457, 14.431], [-9.442, 2.461, 14.444], [-6.071, 2.488, 14.53], [-13.317, 2.504, 14.516], [-0.505, 1.272, 14.712], [-7.785, 1.267, 14.706], [-3.201, 0.775, 14.91], [-10.519, 0.812, 14.912], [-0.489, 3.719, 14.895], [-7.698, 3.716, 14.908], [-15.655, 8.649, 17.273], [-14.21, 6.119, 17.287], [-18.611, 8.642, 17.212], [-17.174, 6.094, 17.248], [-21.487, 8.693, 17.296], [-20.042, 6.162, 17.343], [-24.392, 8.66, 17.385], [-22.91, 6.149, 17.298], [-27.243, 8.626, 17.358], [-25.828, 6.123, 17.126], [-15.689, 5.298, 19.611], [-14.248, 7.824, 19.664], [-18.565, 5.289, 19.644], [-17.128, 7.814, 19.573], [-21.486, 5.296, 19.66], [-20.022, 7.844, 19.645], [-24.386, 5.32, 19.636], [-22.916, 7.822, 19.663], [-27.263, 5.315, 19.615], [-25.827, 7.798, 19.673], [-15.681, 6.977, 22.004], [-14.231, 4.455, 22.004], [-18.58, 6.977, 22.004], [-17.13, 4.455, 22.004], [-21.479, 6.977, 22.004], [-20.03, 4.455, 22.004], [-24.378, 6.977, 22.004], [-22.929, 4.455, 22.004], [-27.278, 6.977, 22.004], [-25.828, 4.455, 22.004], [-15.681, 8.659, 24.357], [-14.231, 6.136, 24.357], [-18.58, 8.659, 24.357], [-17.13, 6.136, 24.357], [-21.479, 8.659, 24.357], [-20.03, 6.136, 24.357], [-24.378, 8.659, 24.357], [-22.929, 6.136, 24.357], [-27.278, 8.659, 24.357], [-25.828, 6.136, 24.357]]}, "structure_relaxed_by_DFT": {"cell_angstrom": [[0.0, 5.045, 0.0], [-14.496, 0.0, 0.0], [0.0, 0.0, 29.857]], "elements": ["O", "O", "O", "O", "O", "O", "Hf", "Hf", "Hf", "Hf", "O", "O", "O", "O", "Hf", "Hf", "Hf", "Hf", "O", "O", "O", "O", "O", "O", "O", "O", "O", "O", "O", "O", "Hf", "Hf", "Hf", "Hf", "O", "O", "O", "O", "Hf", "Hf", "Hf", "Hf", "O", "O", "O", "O", "O", "O", "O", "O", "O", "O", "O", "O", "Hf", "Hf", "Hf", "Hf", "O", "O", "O", "O", "Hf", "Hf", "Hf", "Hf", "O", "O", "O", "O", "O", "O", "Ag", "Ag", "Ag", "Ag", "Ag", "Ag", "Ag", "Ag", "Ag", "Ag", "Ag", "Ag", "Ag", "Ag", "Ag", "Ag", "Ag", "Ag", "Ag", "Ag", "Ag", "Ag", "Ag", "Ag", "Ag", "Ag", "Ag", "Ag", "Ag", "Ag", "Ag", "Ag", "Ag", "Ag", "Ag", "Ag", "Ag", "Ag", "Ag", "Ag"], "positions_angstrom": [[-2.454, 1.201, 5.5], [-9.702, 1.201, 5.5], [-6.848, 3.395, 5.515], [-14.096, 3.395, 5.515], [-2.361, 3.814, 5.672], [-9.609, 3.814, 5.672], [-4.039, 0.007, 5.947], [-11.287, 0.007, 5.947], [-0.706, 4.972, 5.973], [-7.954, 4.972, 5.973], [-5.944, 0.827, 6.04], [-13.192, 0.827, 6.04], [-4.441, 3.233, 6.796], [-11.689, 3.233, 6.796], [-2.484, 2.509, 7.228], [-9.733, 2.509, 7.228], [-6.286, 2.542, 7.247], [-13.534, 2.542, 7.247], [-0.796, 1.267, 7.596], [-8.044, 1.267, 7.596], [-3.631, 0.718, 7.706], [-10.879, 0.718, 7.706], [-0.757, 3.81, 7.702], [-8.005, 3.81, 7.702], [-5.897, 1.255, 9.059], [-13.146, 1.255, 9.059], [-3.083, 3.217, 9.101], [-10.331, 3.217, 9.101], [-5.81, 3.787, 9.154], [-13.059, 3.787, 9.154], [-0.362, 0.016, 9.394], [-7.61, 0.016, 9.394], [-4.152, 5.023, 9.566], [-11.4, 5.023, 9.566], [-2.184, 0.693, 9.977], [-9.432, 0.693, 9.977], [-0.676, 3.216, 10.414], [-7.924, 3.216, 10.418], [-5.971, 2.51, 10.836], [-13.221, 2.51, 10.835], [-2.5, 2.534, 10.989], [-9.747, 2.531, 10.992], [-4.315, 1.259, 11.236], [-11.564, 1.26, 11.23], [-7.029, 0.697, 11.286], [-14.28, 0.699, 11.282], [-4.214, 3.777, 11.323], [-11.461, 3.776, 11.318], [-2.129, 1.28, 12.677], [-9.383, 1.274, 12.682], [-6.472, 3.236, 12.702], [-13.733, 3.245, 12.699], [-2.06, 3.785, 12.766], [-9.298, 3.782, 12.776], [-3.829, 0.006, 13.083], [-11.085, 0.004, 13.073], [-0.375, 5.023, 13.133], [-7.62, 5.017, 13.135], [-5.654, 0.69, 13.636], [-12.907, 0.698, 13.615], [-4.152, 3.292, 14.259], [-11.405, 3.292, 14.214], [-2.176, 2.471, 14.424], [-9.437, 2.469, 14.433], [-6.056, 2.488, 14.513], [-13.3, 2.495, 14.504], [-0.507, 1.28, 14.7], [-7.78, 1.275, 14.701], [-3.194, 0.771, 14.874], [-10.496, 0.792, 14.875], [-0.463, 3.725, 14.867], [-7.684, 3.723, 14.873], [-15.691, 8.628, 17.196], [-14.216, 6.108, 17.185], [-18.614, 8.61, 17.12], [-17.179, 6.076, 17.155], [-21.477, 8.676, 17.218], [-20.046, 6.141, 17.254], [-24.396, 8.64, 17.273], [-22.929, 6.134, 17.191], [-27.259, 8.621, 17.268], [-25.841, 6.129, 17.058], [-15.69, 5.284, 19.498], [-14.247, 7.814, 19.54], [-18.575, 5.264, 19.529], [-17.132, 7.788, 19.468], [-21.494, 5.282, 19.54], [-20.029, 7.824, 19.527], [-24.393, 5.304, 19.506], [-22.928, 7.806, 19.532], [-27.267, 5.298, 19.5], [-25.829, 7.79, 19.552], [-15.682, 6.966, 21.85], [-14.232, 4.444, 21.85], [-18.581, 6.966, 21.85], [-17.131, 4.444, 21.85], [-21.48, 6.966, 21.85], [-20.031, 4.444, 21.85], [-24.38, 6.966, 21.85], [-22.93, 4.444, 21.85], [-27.279, 6.966, 21.85], [-25.829, 4.444, 21.85], [-15.682, 8.648, 24.203], [-14.232, 6.126, 24.203], [-18.581, 8.648, 24.203], [-17.131, 6.126, 24.203], [-21.48, 8.648, 24.203], [-20.031, 6.126, 24.203], [-24.38, 8.648, 24.203], [-22.93, 6.126, 24.203], [-27.279, 8.648, 24.203], [-25.829, 6.126, 24.203]]}, "run_times": ["search of a film's placings with PET-MAD (112 atoms): 108 s on 16 vCPUs (AMD EPYC).", "r²SCAN+rVV10 relaxation of a slab, 5 runs (40 to 112 atoms): 70 to 411 s each on 16 vCPUs (AMD EPYC, Intel Xeon).", "r²SCAN+rVV10 levels of a slab (112 atoms): 113 s on 16 vCPUs (AMD EPYC)."]}